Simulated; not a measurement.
{"formula": "Dy4B6O15", "space_group": "C2/c", "property": "orbital make-up of the electronic states", "method": {"name": "r²SCAN, with Löwdin's projections of the states", "program": "our DFT code", "known_error": "In our tests on 61 crystals, our DFT code and VASP agreed within 0.05 eV on a centre and 1 point on a share nine times in ten, but another choice of orbitals often changes a share by 10 to 60% of itself, and typically moves a centre by 0.1 eV, or by 0.3 for an early metal's d and 0.7 for a metal's p."}, "notes": ["Our DFT code projects the states on free atoms' orbitals, made orthogonal by Löwdin's method, and our own script averages over energy, so counts and shares are approximate.", "A shell's centre is the mean energy of the middle 80% of its filled states, over all its element's atoms, and its marks are the means around their 10% and 90% points. Its count includes its share of the bonds, so a formally empty shell has one too.", "What a shell has below the lowest energy that is counted, as in the 2s bands of N, O and F, is left out, so its count can be short.", "Energies are from the valence-band top, and states are counted down to −12 eV. A shell may have gaps between its marks, so its centre is a mean and needn't be a level. Weight in a distant band can pull a mark far out, and the centre too.", "The shares of the highest filled and the lowest empty state are means over any states that are degenerate with them. Those within 0.3 eV can differ, since a flatter band nearby can outweigh that state.", "The rest of the states lies in shells that aren't named, such as most elements' outer s, or in no orbital, as between the atoms. Most metals' empty p shells aren't projected on, so their neighbours' counts and shares take in part of that weight.", "The d shell of Dy is wide enough to take in part of the neighbours' states, so its weight in the filled states can be too high.", "The remaining notes are on the crystal's structure and ground state.", "The measured crystal that matches it was made under high pressure, and may be only metastable at normal pressure.", "Dy is calculated as trivalent, with its 4f electrons held in the core, so their moment and levels are left out. Its PAW file is pslibrary's, regenerated with an added f projector that was set by agreement with VASP.", "The gap in r²SCAN is usually too narrow, but the 4f levels that are left out, above all Pr's and Tb's, can really lie inside a wide gap, and make the real one narrower still."], "structure": {"cell": {"a": 11.663, "b": 4.363, "c": 18.766, "beta": 96.63}, "sites": [["Dy", "8f", 0.1335, 0.203, 0.0991], ["Dy", "8f", 0.137, 0.2127, 0.3039], ["B", "8f", 0.0676, 0.2712, 0.6945], ["B", "8f", 0.0968, 0.2948, 0.9126], ["B", "8f", 0.1693, 0.1906, 0.4745], ["O", "4e", 0, 0.8678, 0.25], ["O", "8f", 0.0139, 0.1757, 0.6213], ["O", "8f", 0.0647, 0.4025, 0.197], ["O", "8f", 0.0846, 0.3729, 0.4302], ["O", "8f", 0.1282, 0.121, 0.9788], ["O", "8f", 0.1809, 0.1319, 0.7037], ["O", "8f", 0.1797, 0.2623, 0.8611], ["O", "8f", 0.2095, 0.2957, 0.5496]], "relaxed_in": "r²SCAN", "starting_structure": "a measured one from the Crystallography Open Database"}, "values": {"filled_shells": {"Dy 5d": {"electrons_per_atom": 1.1, "centre_eV": -2.73, "lower_mark_eV": -5.8, "upper_mark_eV": -0.7}, "B 2p": {"electrons_per_atom": 1.0, "centre_eV": -5.2, "lower_mark_eV": -7.3, "upper_mark_eV": -2.6}, "O 2p": {"electrons_per_atom": 4.9, "centre_eV": -2.71, "lower_mark_eV": -6.5, "upper_mark_eV": -0.5}}, "shares_within_0.3_eV_of_the_valence_band_top_percent": {"O 2p": 95, "Dy 5d": 3, "the rest": 2}, "shares_within_0.3_eV_of_the_conduction_band_bottom_percent": {"Dy 5d": 86, "O 2p": 6, "B 2p": 3, "the rest": 6}, "shares_of_the_highest_filled_state_percent": {"O 2p": 97, "Dy 5d": 1, "the rest": 2}, "shares_of_the_lowest_empty_state_percent": {"Dy 5d": 87, "O 2p": 5, "B 2p": 3, "the rest": 5}}, "ground_state": {"method": "r²SCAN", "program": "our DFT code", "energy_above_hull_meV_per_atom": 30, "magnetic_order_without_4f_moments": "none"}, "run_times": {"this_property": ["Our DFT code, r²SCAN single point with density of states (50 atoms, 108 k-points, 588-point k-mesh for the density of states): 2.8 min on 16 vCPUs (AMD EPYC)."]}}